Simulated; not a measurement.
{"formula": "C12H12N6O2", "space_group": "P2_1/c", "property": "refractive index and optical absorption", "method": {"name": "r²SCAN+rVV10 by independent particles, moved to HSE06's gap, without excitons, local fields, phonons or spin–orbit coupling", "program": "dft", "known_error": "In our tests on three crystals of molecules or rare-gas atoms the refractive index was 6 to 9% too high, partly because their relaxed cells are denser than the measured ones."}, "notes": ["Local fields, which are strong in a molecule or a molecular ion, would lower the index most along its bonds, and can halve the birefringence, though they hardly changed a carbonate's.", "The onsets rest on HSE06's gap, which is too narrow in such crystals, and leave out excitons, which lower a real edge and so take back much of that error, or reverse it. In our two tests, that gap lay 0.3 and 0.4 eV above the measured edge of absorption.", "Coordinates of k are in the reciprocal axes of the conventional cell.", "The remaining notes are on the crystal's structure and ground state.", "In a crystal of molecules, the gap in r²SCAN+rVV10 was typically 35 to 45% narrower than by G₀W₀ in our tests."], "values": {"refractive_index_at_long_wavelengths": 1.83, "electronic_permittivity": 3.35, "refractive_index_at_589_nm": 1.9, "refractive_index_at_589_nm_by_polarisation": {"at 16° from c": 1.67, "along b": 1.83, "at 40° from a": 2.16}, "birefringence_at_long_wavelengths": 0.406, "birefringence_at_589_nm": 0.489, "abbe_number": 15, "onset_of_direct_absorption_at_1_per_μm_eV": 3.9, "onset_above_band_gap_eV": 0.0, "onset_of_direct_absorption_at_10_per_μm_eV": 3.94, "direct_absorption_at_589_nm_per_μm": 0, "efficiency_of_an_ideal_solar_cell_0.5_μm_thick_by_direct_absorption_percent": 0.1}, "structure": {"cell": {"a": 4.687, "b": 16.303, "c": 8.327, "beta": 113.86}, "sites": [["C", "4e", 0.0613, 0.0875, 0.1752], ["C", "4e", 0.081, 0.5359, 0.485], ["C", "4e", 0.0945, 0.0882, 0.6393], ["C", "4e", 0.198, 0.7162, 0.7945], ["C", "4e", 0.2245, 0.1339, 0.7948], ["C", "4e", 0.3344, 0.6709, 0.9477], ["H", "4e", 0.0964, 0.5913, 0.2577], ["H", "4e", 0.091, 0.1498, 0.1353], ["H", "4e", 0.2169, 0.0369, 0.6137], ["H", "4e", 0.3168, 0.7313, 0.2696], ["H", "4e", 0.286, 0.0634, 0.2638], ["H", "4e", 0.5638, 0.687, 0.0447], ["O", "4e", 0.4919, 0.6181, 0.5726], ["N", "4e", 0.083, 0.1977, 0.8279], ["N", "4e", 0.1866, 0.6073, 0.9805], ["N", "4e", 0.3506, 0.549, 0.6098]], "relaxed_in": "r²SCAN+rVV10", "starting_structure": "a measured one from the Crystallography Open Database"}, "ground_state": {"method": "r²SCAN+rVV10", "program": "dft", "energy_above_hull_meV_per_atom": 353, "magnetic_order": "none"}, "notes_on_the_results": {"notes": ["Every transition is moved up by 0.85 eV, which makes the least direct gap 3.90 eV, as in HSE06. That is also its band gap.", "The transition across r²SCAN+rVV10's least direct gap, at the zone-boundary point k = (0.5, 0, 0), is allowed: its Kane energy 2|p|²/m is 2.18 eV, as a mean over polarisations. That is summed over the 2 transitions within about 0.03 eV of the lowest. Another strong transition lies only 0.07 eV higher, and isn't counted.", "Some polarisation reaches 1 per μm at 3.90 eV, and at 4.10 eV all of them do, a spread of 0.19 eV. The first polarisation lies nearly perpendicular to the bc plane and the last at 8° from c, 87° apart.", "Up to 11 eV, the mean ε₂, smoothed by 0.1 eV, has 5 peaks, of which the lowest in energy and the most prominent are 6.2 at 4.1 eV, 2.7 at 6.1 eV, 2.5 at 7.2 eV and 1.9 at 8.5 eV.", "The remaining notes are on the crystal's structure and ground state.", "Its volume ends 9% smaller than in the measured structure from which it began. The calculation leaves out thermal and zero-point expansion."]}, "run_times": {"this_property": ["HSE06 single point with band energies (64 atoms, 10 k-points, bands at 8 k-points): 49 s on 16 vCPUs (Intel Xeon).", "r²SCAN+rVV10 single point with independent-particle optics (64 atoms, 30 k-points, 249 bands, k·p interpolation between the k-points): 40 s on 16 vCPUs (Intel Xeon).", "r²SCAN+rVV10 single point with independent-particle optics (64 atoms, 30 k-points, 1 k-point for the optics, 88 empty bands): 34 s on 16 vCPUs (Intel Xeon).", "Together these used 33 vCPU-minutes."]}}